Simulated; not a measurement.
{"formula": "CaPd4In2Al", "space_group": "R-3m", "property": "optical response and colour of a metal", "method": {"name": "r²SCAN", "program": "dft", "known_error": "In our tests on 21 metals, its reflectance near 633 nm missed the measured one by 4 percentage points in the median, but by 19 to 28 in copper, TiN and AuAl₂, and in an earlier test by 38 in VN."}, "notes": ["The spectrum is that of independent particles, without local fields or spin–orbit coupling. The free electrons' damping isn't calculated, but taken as 0.1 eV. The transitions between bands are smeared by 0.1 eV, and their lifetimes, which would smooth peaks and dips, are left out.", "A reflectance is a flat surface's at normal incidence, and the colour is that of its mirror reflection in daylight. They and ε are means over polarisations. The film is free-standing and has that mean ε, and the sunlight is AM1.5G. The sphere is far smaller than the wavelength, and a value for a range is a mean over photon energy. The dip is the lowest clear local minimum from 390 to 750 nm, and its place is only rough.", "The lowest plasmon is taken as the first energy at which ε₁ rises through zero with an ε₂ under 2, or under 5 if that zero is sharp. The strongest peak of energy loss can lie far higher. Over 8 eV ε₁ often grazes zero, so the plasmon can be many eV wide, and another zero could have counted. Its energy hasn't been tested against measurement."], "structure": {"cell": {"a": 4.567, "c": 23.953}, "sites": [["Ca", "3a", 0, 0, 0], ["Pd", "6c", 0, 0, 0.1323], ["Pd", "6c", 0, 0, 0.3978], ["In", "6c", 0, 0, 0.2486], ["Al", "3b", 0, 0, 0.5]], "relaxed_in": "r²SCAN", "starting_structure": "a calculated one from the Alexandria database"}, "values": {"unscreened_plasma_energy_of_free_electrons_eV": 6.18, "least_unscreened_plasma_energy_over_polarisations_eV": 5.09, "polarisation_of_plasmon_and_onset": "across c", "lowest_plasmon_eV": 12.09, "interband_onset_eV": null, "reflectance_percent": {"450 nm": 35, "550 nm": 60, "633 nm": 69, "650 nm": 70}, "permittivity_at_633_nm": {"ε1": -7.8, "ε2": 8.8}, "dip_in_reflectance": {"wavelength_nm": 450, "reflectance_percent": 35}, "interband_ε2": {"0.5 eV": 73, "0.75 eV": 22, "1 eV": 13, "1.25 eV": 12, "1.5 eV": 11, "2 eV": 8.3, "3 eV": 7.0, "5 eV": 5.2}, "plasmonic_quality_−ε1/ε2_at_633_nm": 0.88, "colour_CIELAB": {"L*": 81, "a*": -1, "b*": 23, "C*": 23}, "sunlight_absorbed_by_an_opaque_piece_percent": 30, "daylight_through_a_10_nm_film_percent": 45, "width_of_hyperbolic_range_eV": 0.0, "absorption_of_a_small_sphere_in_water_um2_per_um3": {"400 to 700 nm": 32, "700 to 1350 nm": 4.2}, "mean_interband_ε2_from_800_to_2500_nm": 21}, "ground_state": {"method": "r²SCAN", "program": "dft", "energy_above_hull_meV_per_atom": 55, "magnetic_order": "none"}, "notes_on_the_results": {"notes": ["The free electrons' plasma energy is 6.18 eV (6.7 across c and 5.1 along c). The plasmon is given for light polarised across c, where the crystal conducts best. That polarisation's ε₁ first rises through zero at 2.63 eV, but with an ε₂ of 4.3 that is too damped to count as a plasmon. With such a loss a zero counts only if its width is under a fifth of its energy, and this one's width is 0.63 eV. The lowest zero that is sharp, or has little loss, is the plasmon at 12.09 eV.", "Up to 8 eV, the mean ε₂ of the transitions between bands has a local peak of 8.7 at 3.7 eV. For light polarised across c, the ε₂ of the transitions between bands is already over 1 at 0.3 eV, the lowest energy that is looked at, so no onset is given. A clear window, in which it stays under 1 just above the plasmon, is looked for only where the plasmon lies under 5 eV.", "At 633 nm, by axis, ε is −8.5 + 5.1i across c and −6.4 + 16i along c. Depending on the polarisation, it reflects 73% across c and 59% along c, a contrast of 14 points.", "Between 0.5 and 5 eV, a small sphere of it in water absorbs with its most prominent peak at 2.44 eV, where its cross-section for each volume is 45 μm² per μm³ and ε is −2.4 + 4.3i for the polarisation that absorbs most. By 5 eV that cross-section has risen further, to 73. The sphere's plasmon needs ε₁ near −3.5 and a small ε₂.", "From 4.08 eV to 6.10 eV, ε₁ is negative for one polarisation and positive for another, and that is the widest of several such stretches. But to count as hyperbolic it has to be larger in size than ε₂ in both, and no such range is 0.05 eV wide. Within that stretch it comes nearest at 5.87 eV, where ε is −0.79 + 3.7i across c and 0.82 + 4.0i along c."]}, "run_times": {"this_property": ["r²SCAN single point with independent-particle optics (8 atoms, 500 k-points, 125 bands, k·p interpolation between the k-points): 85 s on 4 vCPUs (AMD EPYC)."]}}